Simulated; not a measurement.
{"formula": "Sr2Au6ZnAl", "space_group": "C2/m", "property": "electric field gradients and quadrupole couplings", "method": {"name": "r²SCAN", "program": "dft", "known_error": "These runs use's own PAW data, which differ from the ground state's."}, "notes": ["The gradients are for atoms at rest. Vzz is the tensor's principal value of largest size. A coupling is the size of eQVzz/h, for the isotope's tabulated quadrupole moment Q (Stone, IAEA, INDC(NDS)-0833, 2021). A site's number counts its element's sites in the structure's order.", "Spin–orbit coupling is left out, which can move the gradients at and beside Au. In our tests it moved some heavy elements' by next to nothing, and Bi's in Bi₂Se₃ by over half."], "caution": "Some of these results are doubtful; see the notes after them.", "values": {"sites": {"Sr": {"Vzz_1e21_V_per_m2": 2.01, "asymmetry": 0.03, "isotope": "87Sr", "quadrupole_coupling_size_MHz": 14.9, "highest_NQR_line_MHz": 2.48}, "Au1": {"Vzz_1e21_V_per_m2": -21.4, "asymmetry": 0.16, "Vzz_axis": "at 23° to its shortest bond (to Al)", "isotope": "197Au", "quadrupole_coupling_size_MHz": 284, "highest_NQR_line_MHz": 142}, "Au2": {"Vzz_1e21_V_per_m2": -20.1, "asymmetry": 0.06, "Vzz_axis": "at 35° to its shortest bond (to Al)", "isotope": "197Au", "quadrupole_coupling_size_MHz": 266, "highest_NQR_line_MHz": 133}, "Zn": {"Vzz_1e21_V_per_m2": -6.07, "asymmetry": 0.08, "isotope": "67Zn", "quadrupole_coupling_size_MHz": 17.9, "highest_NQR_line_MHz": 5.37}, "Al": {"Vzz_1e21_V_per_m2": -2.12, "asymmetry": 0.27, "isotope": "27Al", "quadrupole_coupling_size_MHz": 7.5, "highest_NQR_line_MHz": 2.22}}}, "structure": {"cell": {"a": 12.635, "b": 5.699, "c": 8.612, "beta": 131.81}, "sites": [["Sr", "4i", 0.2549, 0, 0.8053], ["Au", "4i", 0.2492, 0, 0.3723], ["Au", "8j", 0.0124, 0.2478, 0.267], ["Zn", "2a", 0, 0, 0], ["Al", "2d", 0, 0.5, 0.5]], "relaxed_in": "r²SCAN", "starting_structure": "a calculated one from the Alexandria database"}, "ground_state": {"method": "r²SCAN", "program": "dft", "energy_above_hull_meV_per_atom": 79, "magnetic_order": "none"}, "notes_on_the_results": {"notes": ["By Löwdin's projections in the DFT code, Au1's d orbitals hold 9.72 electrons, and dxy + dx²−y² − (dxz + dyz)/2 − dz² is +0.05, with z along the axis of Vzz; Au2's d orbitals hold 9.71 electrons, and dxy + dx²−y² − (dxz + dyz)/2 − dz² is +0.05, with z along the axis of Vzz. These counts move charge from anions to cations, so they compare only between sites with like neighbours, and to about 0.03 electron. A positive imbalance makes Vzz more positive, but uneven p orbitals, which aren't counted, often outweigh it.", "The gradient at Au1 and Au2 is less sure than the known error says. Those of linear gold(I) were 11 to 38% too small, and those of square-planar gold(III) up to 1.9 mm/s off, most of all where the measured one is near zero.", "At Sr, Zn and Al, a coarser mesh of k-points may change the gradient by up to a quarter, or by 0.04 × 10²¹ V/m² where it is small."]}, "run_times": {"this_property": ["r²SCAN single point with electric field gradients (10 atoms, 1,792 k-points): 53 s on 16 vCPUs (Intel Xeon).", "r²SCAN single point with electric field gradients on a coarser k-mesh as a check (10 atoms, 864 k-points): 2.1 min on 4 vCPUs (Intel Xeon).", "r²SCAN single point (10 atoms, 384 k-points): 14 s on 16 vCPUs (AMD EPYC).", "Together these used 26 vCPU-minutes."]}}